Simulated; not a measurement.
{"formula": "Li3USn2S6", "space_group": "C2/m", "property": "effective masses", "method": {"name": "r²SCAN without spin–orbit coupling or phonons, as the bare bands' conductivity masses, averaged over each edge's carriers at 300 K", "program": "The DFT code and BoltzTraP2 26.3.1"}, "notes": ["A carrier's mass is the harmonic mean over directions.", "The distance to the next band is the least at one k-point, among the states within 0.1 eV of the edge.", "The moments are held in their order, which a real crystal may have lost at 300 K. Another order, even of nearly the same energy, can halve or double a heavy mass.", "In reality an actinide's 5f bands are much changed by spin–orbit coupling and by correlation, which are left out, so the figures for any edge that is made of them are only a rough guide.", "The remaining notes are on the crystal's structure and ground state.", "A partly filled 5f shell has several states in r²SCAN, and a calculation can end in one that is up to 0.1 eV per atom above the lowest, with another gap and another ranking of the magnetic orders.", "The ground state's moments on uranium are the spins alone, without the orbital moments that spin–orbit coupling brings. The real moments on uranium, and their order, may be quite different, or they may vanish.", "r²SCAN puts the filled 5f levels of uranium too high and the empty ones too low, so the real gap may be much wider than r²SCAN's.", "With spin–orbit coupling a gap in r²SCAN is usually too narrow, so it needn't be nearer the real one than the gap without.", "r²SCAN can choose the wrong magnetic order, or give one to a crystal that really has none."], "caution": "Some of these results are doubtful; see the notes after them.", "values": {"electron_mass_mₑ": 9.0, "electron_masses_by_direction_mₑ": {"at 8° from a": 5.3, "along b": 13, "at 8° from the normal to the ab plane": 14}, "electron_density_of_states_mass_mₑ": 8.4, "effective_density_of_conduction_states_at_300_K_per_cm3": 6.1e+20, "distance_to_the_next_conduction_band_of_its_spin_eV": 0.0, "hole_mass_mₑ": 0.67, "hole_masses_by_direction_mₑ": {"at 6° from a": 0.35, "along b": 0.78, "at 6° from the normal to the ab plane": 3.1}, "hole_density_of_states_mass_mₑ": 0.98, "effective_density_of_valence_states_at_300_K_per_cm3": 2.4e+19, "distance_to_the_next_valence_band_of_its_spin_eV": 0.01}, "structure": {"cell": {"a": 6.962, "b": 12.268, "c": 6.469, "beta": 110.17}, "sites": [["Li", "2a", 0, 0, 0], ["Li", "4g", 0, 0.3548, 0], ["U", "2d", 0, 0.5, 0.5], ["Sn", "4h", 0, 0.1702, 0.5], ["S", "4i", 0.2649, 0, 0.7418], ["S", "8j", 0.2325, 0.3473, 0.7518]], "relaxed_in": "r²SCAN", "starting_structure": "a calculated one from the Alexandria database"}, "ground_state": {"method": "r²SCAN", "program": "dft", "energy_above_hull_meV_per_atom": 49, "magnetic_order": "antiferromagnetic"}, "notes_on_the_results": {"notes": ["The magnetic cell is twice as large as the crystal's primitive cell. That folds the bands, so the next band can be the same one, brought from another wavevector."], "on_the_method": {"known_error": "We have no test on magnets or on bands as narrow as its electrons', whose masses depend strongly on the functional, and whose real carriers often hop as small polarons."}}, "run_times": {"this_property": ["r²SCAN single point with band energies, 6 runs (24 atoms, 96 k-points, spin-polarised): from 45 s (bands at 39 k-points) to 2.5 min (bands at 320 k-points) on 16 vCPUs (Intel Xeon), summing to 8.6 min.", "BoltzTraP2, band interpolation and Boltzmann transport (24 atoms, 22 bands, 805 irreducible k-points): 23 s on 4 vCPUs (AMD EPYC).", "Together these used 2.3 vCPU-hours."]}}